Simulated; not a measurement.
{"formula": "YIn3S6", "space_group": "P2_1/m", "property": "point defect", "of": {"defect": "In on S's site", "site": ["S", "2e", 0.1049, 0.25, 0.4515]}, "method": {"name": "DD-RSH-CAM supercell at one k-point, with the atoms held where r²SCAN left them after a search in PBEsol, and corrected for its size", "program": "VASP 6.6.1, with our DFT code for the band gap and the permittivities, and pydefect 0.10.1 for the correction"}, "notes": ["The remaining notes are on the crystal's structure and ground state.", "The gap in r²SCAN is typically 20 to 30% too narrow, by our tests."], "caution": "Some of these results are doubtful; see the notes after them.", "structure": {"cell": {"a": 10.85, "b": 3.852, "c": 11.221, "beta": 111.95}, "sites": [["Y", "2e", 0.2019, 0.25, 0.051], ["In", "2e", 0.334, 0.25, 0.4387], ["In", "2e", 0.5962, 0.25, 0.1692], ["In", "2e", 0.9824, 0.25, 0.7048], ["S", "2e", 0.1049, 0.25, 0.4515], ["S", "2e", 0.2396, 0.25, 0.7976], ["S", "2e", 0.5616, 0.25, 0.3961], ["S", "2e", 0.5895, 0.25, 0.9283], ["S", "2e", 0.7606, 0.25, 0.7449], ["S", "2e", 0.9631, 0.25, 0.101]], "relaxed_in": "r²SCAN", "starting_structure": "a calculated one from the Alexandria database"}, "values": {"host_band_gap_eV": 2.16, "stable_charges": [3, 1, 0, -1], "further_charges_may_be_stable": true, "transition_levels": [{"charges": "+3/+1", "above_valence_band_eV": 1.63, "below_conduction_band_eV": 0.53}, {"charges": "+1/0", "above_valence_band_eV": 1.75, "below_conduction_band_eV": 0.41}, {"charges": "0/-1", "above_valence_band_eV": 1.84, "below_conduction_band_eV": 0.32}]}, "ground_state": {"method": "r²SCAN", "program": "our DFT code", "energy_above_hull_meV_per_atom": 34, "magnetic_order": "none"}, "notes_on_the_results": {"notes": ["From another starting structure this defect rearranged the whole cell, so a lower form exists, its energies are upper limits, and its levels may be wrong.", "Charges from +3 to −3 were calculated, in a supercell of 60 atoms whose images lie 10.8 Å apart. There, at one mean-value k-point, away from Γ, VASP relaxed 24 defect structures with PBEsol, and then, with r²SCAN, the best at each charge that the defect held. A relaxation stops, often at its first step in the second functional, once it is predicted to gain under 4 meV more in the first or 8 meV in the second, and that gain is counted. One that runs out of steps may have up to 50 meV left. The size correction (after Kumagai and Oba) uses a static permittivity of 17 to 22 by axis. Of three sites it is on the one that is lowest at a charge of −3, by 0.55 and 1.76 eV in PBEsol. Its other charges were started only there, and on another site its levels may differ. Of the six sites that S has, only three were calculated.", "VASP then ran DD-RSH-CAM on five of the defect's structures and on the perfect cell, with the atoms held. Those are the states that were stable in r²SCAN or might become so, and the hybrid hasn't tested any other charge. The valence-band top is the perfect cell's highest level, moved by r²SCAN's step from its k-point to the true top, and the gap of 2.2 eV is DD-RSH-CAM's by our DFT code. DD-RSH-CAM's share of exact exchange falls from 100% at short range to 13% at long range, which is the inverse of the crystal's electronic permittivity, and is half way between at 0.4 Å.", "As the Fermi level rises through the gap, the defect's charge goes from +3 to +1, then 0, then −1. (+3/+1) lies 1.63 eV above the valence-band top and 0.53 eV below the conduction-band bottom. It takes more than one electron at once, but there the charge +2 lies 0.01 eV higher, so near that a negative U isn't shown. (+1/0) lies 1.75 eV above the valence-band top and 0.41 eV below the conduction-band bottom. (0/−1) lies 1.84 eV above the valence-band top and 0.32 eV below the conduction-band bottom.", "Counting from the valence-band top, the study from r²SCAN's energies, in HSE06's gap of 2.0 eV, has (+3/+2) at 1.46 eV; (+2/+1) at 1.46 eV; (+1/0) at 1.60 eV; (0/−1) at 1.72 eV. That puts (+3/+2) 0.51 eV, (+2/+1) 0.51 eV, (+1/0) 0.37 eV and (0/−1) 0.25 eV below HSE06's conduction-band bottom.", "At a charge of −1, it has 3 S at 2.69 to 3.22 Å and 3 In at 2.74 to 2.80 Å, where S had 3 In at 2.54 Å, and lies 0.3 Å off the site, and one S atom has moved 0.8 Å towards the defect's site. At a charge of 0, with one unpaired electron and 69% of the atoms' spin on three In and two S, it has 3 S at 2.68 to 3.13 Å and 3 In at 2.83 to 2.88 Å, where S had 3 In at 2.54 Å, and lies 0.4 Å off the site. At a charge of +1, it has 3 S at 2.67 to 2.99 Å and 3 In at 2.90 to 3.17 Å, where S had 3 In at 2.54 Å, and lies 0.6 Å off the site. At a charge of +3, it has 3 S at 2.63 to 2.79 Å and 1 In at 3.20 Å, where S had 3 In at 2.54 Å (of which 2 In are now 3.23 to 3.41 Å away), and lies 0.8 Å off the site.", "Not every starting structure settled in the search for a distortion that traps an electron at a charge of +1, so a lower state at a charge of 0 may have been missed.", "No charge more positive than +3 was calculated, though it may reach one, so a level may be missing. Only the nearest neighbours are listed, so longer bonds may be left out.", "In r²SCAN another spin lay about as low at a charge of +1. The hybrid wasn't run with that spin, so such a charge may be more stable than it seems here.", "The charge 0 is stable by only 0.05 eV, which is within this method's error, so it may not be stable at all.", "The remark that a lower form exists rests on a run at a charge of +5, beyond the charges that were calculated here. So a further charge may be stable, but that doesn't show a lower form at any of these."], "on_the_method": {"known_error": "This sort of defect wasn't checked systematically, but donors' levels deeper than 0.1 eV were 0.4 eV from measured ones on average, and anion vacancies' 0.2 eV."}}, "run_times": {"this_property": ["Our DFT code, r²SCAN DFPT permittivity and Born charges with their ground state (20 atoms, 40 k-points, further k-points of its own for the field's response): 29 s on 16 vCPUs (AMD EPYC).", "Our DFT code, RPA@r²SCAN dielectric matrix at one q-point with its ground state (20 atoms, 2 k-points, 1,814 empty bands, 150 eV screening cutoff): 78 s on 16 vCPUs (Intel Xeon).", "Our DFT code, DD-RSH-CAM single point (20 atoms, 30 k-points): 3.2 min on 16 vCPUs (Intel Xeon).", "Our DFT code, DD-RSH-CAM's screened stand-in single point with band energies (20 atoms, 30 k-points, bands at 3 k-points): 4.3 min on 16 vCPUs (Intel Xeon).", "Our DFT code, r²SCAN single point (20 atoms, 24 k-points): 14 s on 4 vCPUs (Intel Xeon 6975P-C).", "Our DFT code, HSE06 single point with band energies (20 atoms, 30 k-points, bands at 3 k-points): 3.9 min on 16 vCPUs (AMD EPYC).", "Our DFT code, r²SCAN single point with band energies (20 atoms, 48 k-points, bands at 4 k-points): 21 s on 4 vCPUs (Intel Xeon).", "Our DFT code, r²SCAN DFPT Γ-point phonons, permittivity and Born charges with their ground state (20 atoms, 40 k-points, further k-points of its own for the field's response): 5.2 min on 4 vCPUs (AMD EPYC).", "pydefect, finite-size charge corrections, 34 runs: 2 to 3 s each on 4 vCPUs, summing to 69 s.", "Its runs, timed or not, include those on the perfect crystal, and the semilocal search for the defect's structures."]}}